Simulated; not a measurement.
{"formula": "Nb4CN", "space_group": "C2/m", "property": "optical response and colour of a metal", "method": {"name": "r²SCAN", "program": "dft", "known_error": "In our tests on 21 metals, its reflectance near 633 nm missed the measured one by 4 percentage points in the median, but by 19 to 28 in copper, TiN and AuAl₂, and in an earlier test by 38 in VN."}, "notes": ["The spectrum is that of independent particles, without local fields or spin–orbit coupling. The free electrons' damping isn't calculated, but taken as 0.1 eV. The transitions between bands are smeared by 0.1 eV, and their lifetimes, which would smooth peaks and dips, are left out.", "A reflectance is a flat surface's at normal incidence, and the colour is that of its mirror reflection in daylight. They and ε are means over polarisations. The film is free-standing and has that mean ε, and the sunlight is AM1.5G. The sphere is far smaller than the wavelength, and a value for a range is a mean over photon energy.", "The lowest plasmon is taken as the first energy at which ε₁ rises through zero with an ε₂ under 2, or under 5 if that zero is sharp. The strongest peak of energy loss can lie far higher. Over 8 eV ε₁ often grazes zero, so the plasmon can be many eV wide, and another zero could have counted. Its energy hasn't been tested against measurement."], "structure": {"cell": {"a": 11.223, "b": 3.129, "c": 5.42, "beta": 118.88}, "sites": [["Nb", "4i", 0.1252, 0, 0.7927], ["Nb", "4i", 0.3755, 0, 0.7081], ["C", "2a", 0, 0, 0], ["N", "2d", 0, 0.5, 0.5]], "relaxed_in": "r²SCAN", "starting_structure": "a calculated one from the Alexandria database"}, "values": {"unscreened_plasma_energy_of_free_electrons_eV": 4.97, "least_unscreened_plasma_energy_over_polarisations_eV": 4.75, "polarisation_of_plasmon_and_onset": "in the direction in which the crystal conducts best", "lowest_plasmon_eV": 19.43, "interband_onset_eV": null, "reflectance_percent": {"450 nm": 52, "550 nm": 52, "633 nm": 52, "650 nm": 53}, "permittivity_at_633_nm": {"ε1": 4.1, "ε2": 22}, "interband_ε2": {"0.5 eV": 27, "0.75 eV": 25, "1 eV": 31, "1.25 eV": 29, "1.5 eV": 26, "2 eV": 21, "3 eV": 17, "5 eV": 12}, "colour_CIELAB": {"L*": 77, "a*": -1, "b*": 0, "C*": 1}, "sunlight_absorbed_by_an_opaque_piece_percent": 43, "daylight_through_a_10_nm_film_percent": 20, "width_of_hyperbolic_range_eV": 0.0, "absorption_of_a_small_sphere_in_water_um2_per_um3": {"400 to 700 nm": 12, "700 to 1350 nm": 5.0}, "mean_interband_ε2_from_800_to_2500_nm": 28}, "ground_state": {"method": "r²SCAN", "program": "dft", "energy_above_hull_meV_per_atom": 53, "magnetic_order": "none"}, "notes_on_the_results": {"notes": ["The free electrons' plasma energy is 4.97 eV (5.3 at 16° from a, 4.8 at 13° from c and 4.7 along b). The plasmon is given for light polarised in the direction in which the crystal conducts best. That polarisation's ε₁ first rises through zero at 1.13 eV, but with an ε₂ of 27 that is too damped to count as a plasmon. The lowest zero that is sharp, or has little loss, is the plasmon at 19.43 eV.", "Up to 8 eV, the mean ε₂ of the transitions between bands has a local peak of 31 at 1.0 eV. For light polarised in the direction in which the crystal conducts best, the ε₂ of the transitions between bands is already over 1 at 0.3 eV, the lowest energy that is looked at, so no onset is given. A clear window, in which it stays under 1 just above the plasmon, is looked for only where the plasmon lies under 5 eV.", "The absorption of a small sphere of it in water has no strong, clear peak between 0.5 and 5 eV, but rises to 40 μm² per μm³ by 5 eV. The sphere's plasmon needs ε₁ near −3.5 and a small ε₂.", "From 3.85 eV to 5.44 eV, ε₁ is negative for one polarisation and positive for another, and that is the widest of several such stretches. But to count as hyperbolic it has to be larger in size than ε₂ in both, and no such range is 0.05 eV wide. Within that stretch it comes nearest at 5.00 eV, where ε is −2.9 + 12i along b and 2.8 + 13i perpendicular to the bc plane."]}, "run_times": {"this_property": ["r²SCAN single point with independent-particle optics (6 atoms, 768 k-points, 384-point k-mesh for the optics, 79 bands, k·p interpolation between the k-points): 1.7 min on 4 vCPUs (Intel Xeon)."]}}